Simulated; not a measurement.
{"formula": "BiSc(PO4)2", "space_group": "P-3m1", "property": "refractive index and optical absorption", "method": {"name": "r²SCAN by independent particles, moved to HSE06's gap, without excitons, local fields, phonons or spin–orbit coupling", "program": "dft", "known_error": "In our tests on 54 crystals with direct gaps over 1.2 eV, it missed the refractive index measured below the gap by 3% on average, while Abbe numbers were about a quarter too high, and absorption near the edge was often only half the measured."}, "notes": ["If p, d or f levels of Bi form a band edge, spin–orbit coupling mixes them, which can brighten a weak or forbidden transition, though not one that parity forbids, and can shrink the spread between polarisations.", "The onsets share the error of HSE06's gap. In our tests on 56 compounds of Tl, Pb or Bi, HSE06 without spin–orbit coupling missed the measured gap by 0.5 eV on average, and was usually too wide.", "The remaining notes are on the crystal's structure and ground state.", "With spin–orbit coupling a gap in r²SCAN is usually too narrow, so it needn't be nearer the real one than the gap without."], "caution": "Some of these results are doubtful; see the notes after them.", "structure": {"cell": {"a": 5.178, "c": 6.727}, "sites": [["Bi", "1a", 0, 0, 0], ["Sc", "1b", 0, 0, 0.5], ["P", "2d", "1/3", "2/3", 0.2148], ["O", "2d", "1/3", "2/3", 0.9895], ["O", "6i", 0.1716, 0.8284, 0.2932]], "relaxed_in": "r²SCAN", "starting_structure": "a calculated one from the Alexandria database"}, "values": {"refractive_index_at_long_wavelengths": 1.86, "electronic_permittivity": 3.48, "refractive_index_at_589_nm": 1.9, "refractive_index_at_589_nm_by_polarisation": {"across c": 1.89, "along c": 1.93}, "birefringence_at_long_wavelengths": 0.044, "birefringence_at_589_nm": 0.041, "abbe_number": 35, "onset_of_direct_absorption_at_1_per_μm_eV": 5.24, "onset_above_band_gap_eV": 0.08, "onset_of_direct_absorption_at_10_per_μm_eV": 5.45, "direct_absorption_at_589_nm_per_μm": 0, "efficiency_of_an_ideal_solar_cell_0.5_μm_thick_by_direct_absorption_percent": 0.0}, "ground_state": {"method": "r²SCAN", "program": "dft", "energy_above_hull_meV_per_atom": 93, "magnetic_order": "none"}, "notes_on_the_results": {"notes": ["Every transition is moved up by 1.02 eV, which makes the least direct gap 5.24 eV, as in HSE06. The band gap in HSE06 is 5.17 eV, and without phonons nothing is absorbed between the two.", "The transition across r²SCAN's least direct gap, at L, is weak: its Kane energy 2|p|²/m is 0.38 eV, as a mean over polarisations (0.56 across c and 0.00 along c). The first transition at that point whose mean Kane energy is 1 eV or more lies 1.08 eV higher.", "Some polarisation reaches 1 per μm at 5.24 eV, and at 5.42 eV all of them do, a spread of 0.17 eV. By axis, it is first reached at 5.24 eV across c and 5.42 eV along c.", "Up to 12 eV, the mean ε₂, smoothed by 0.1 eV, has peaks of 5.7 at 7.1 eV, 4.3 at 8.2 eV, 3.9 at 8.7 eV and 2.6 at 10.3 eV.", "Spin–orbit coupling, which is left out, narrows the least direct gap by 0.99 eV, and may move the onsets by as much.", "The remaining notes are on the crystal's structure and ground state.", "Without spin–orbit coupling, a wide gap in r²SCAN of an oxide of Bi is typically within about 10% of the measured edge of absorption."]}, "run_times": {"this_property": ["HSE06 single point with band energies (12 atoms, 36 k-points, bands at 3 k-points): 16 s on 16 vCPUs (Intel Xeon).", "r²SCAN single point with independent-particle optics (12 atoms, 144 k-points, 82 bands, k·p interpolation between the k-points): 33 s on 4 vCPUs (AMD EPYC).", "r²SCAN single point with independent-particle optics (12 atoms, 144 k-points, 1 k-point for the optics, 26 empty bands): 13 s on 4 vCPUs (AMD EPYC).", "Together these used 7.3 vCPU-minutes."]}}